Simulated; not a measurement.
{"formula": "SbI3", "space_group": "R-3", "property": "the band gap in LAK, TASK, mTASK or HLE17, semilocal stand-ins for a hybrid", "method": {"name": "a meta-GGA made for gaps, starting from the crystal as relaxed in r²SCAN+rVV10", "program": "VASP 6.6.1", "settings": {"functional": "mTASK"}, "run_in": "mTASK", "in_general": "Each meta-GGA is self-consistent on the ground state's structure and magnetic order, without spin–orbit coupling. In our tests against measured gaps, mean errors for s–p semiconductors and wide-gap insulators were: TASK +0.1 and −0.5 eV, mTASK +0.4 and +0.5, LAK −0.2 and −2.4, HLE17 −0.3 and −1.7, and r²SCAN −0.6 and −2.5. All were low for oxides with empty d shells, and TASK averaged −0.7 in oxides and fluorides. VASP gives the levels, and our own scripts find the band edges. Any check in GPAW calls Libxc through a wrapper of our own for LAK and HLE17, and makes some of its PAW files afresh."}, "values": {"band_gap_in_mTASK_in_eV": 2.74, "excess_of_the_least_direct_gap_over_the_band_gap_in_mTASK_in_eV": 0.09}, "structure": {"cell": {"a": 7.423, "c": 20.701}, "sites": [["Sb", "6c", 0, 0, 0.1683], ["I", "18f", 0.0057, 0.3366, 0.919]], "relaxed_in": "r²SCAN+rVV10", "starting_structure": "a measured one from the Crystallography Open Database"}, "notes_on_the_results": {"notes": ["Band gap in mTASK, by VASP, on the structure that r²SCAN+rVV10 gave: 2.74 eV, indirect, from the zone-boundary point k = (0, 0, 1.5) to a point near k = (0.04, 0.26, 0.56). The least direct gap is 2.82 eV, at a point near k = (0.04, 0.2, 0.75). Here k is in the reciprocal axes of the conventional cell.", "Band gap in r²SCAN+rVV10 itself, by our DFT code in the ground state: 2.25 eV, indirect, from a point near k = (0, 0.05, 1.12) to a point near k = (0.16, 0.15, 0.24)."]}, "run_times": {"this_calculation": ["VASP, mTASK ground state and band-edge search (8 atoms, 3×3×3 k-mesh): 2.1 min on 16 vCPUs (AMD EPYC)."]}}